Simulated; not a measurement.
{"material": "amorphous SiO₂/largely crystalline HfO₂ with an oxide layer of 75% W and 25% Nb", "family": "dipole layers between amorphous silica and largely crystalline hafnia", "design": {"dopant": "W", "codopant": "Nb", "share": 25}, "added_cations_1e14_per_cm2": {"Nb": 1.81, "W": 5.44}, "method": "Learned potentials made this structure. NEP89 quenched the two films, and PET-MAD relaxed them, and then, with every mass set to 25 u, melted the middle of the stack at 5000 K, held it at 3200 K for 4.5 ps, cooled it to 1400 K in 9 ps and then to 100 K, and relaxed it. r²SCAN at 500 eV (PAW, Γ point, dipole correction) then relaxed it for up to 12 steps, towards 0.12 eV/Å. Atoms tagged 0 stayed where the potentials put them, and those tagged 2 moved as one body. The undoped stacks' and crystalline oxides' values were calculated beforehand in the DFT code, with the same PAW files. A threshold shift is the vacuum step of a blank, which is the same stack with a layer of HfO₂, less this stack's.", "check_against_measurements": "This method missed its check: for six elements, differences between mean shifts were 0.32 V off, where 0.25 was allowed and predicting no change gives 0.44. That supports a large change's direction, and not its size. The other quantities are unchecked. No measured shift was compared for Nb. No measured shift was compared for W.", "limits": "There is no silicon channel, gate metal or fixed charge, and the layer was put at the interface by hand. The potentials have no explicit long-range electrostatics. PET-MAD's energies favour large dipoles more than r²SCAN's do, so it probably exaggerates differences between layers. The slab's free faces can set its gap. The melt's height is fixed by an assumed volume for each oxide, which the added thickness mostly repeats.", "note": "This is one small glass. Its step scatters from glass to glass by 0.6 to 1.2 V, depending on the layer, so only the mean of many is a prediction. A state's shares are as the DFT code divides it among the atoms, and another division would give other shares.", "zero_of_the_shifts": "The blank only adds HfO₂ to HfO₂, which should shift nothing, yet its vacuum step lies 0.26 ± 0.05 V from that of the stack with no layer, for an unknown cause. So the zero of these shifts is unsure by about that much, and those from the blank were mostly more negative than the measured ones. This layer's mean shift is negative from the blank and positive from the stack with no layer, so the calculation doesn't show which way it moves a threshold.", "threshold_shift_of_all_cells_V": {"mean": -0.154, "standard_error": 0.077, "cells": 127, "mean_from_the_stack_with_no_layer": 0.11}, "r2SCAN": {"vacuum_step_hafnia_less_silica_eV": -0.586, "slab_gap_eV": 3.007, "highest_filled_state_shares": {"O": 0.94, "Si": 0.0, "Hf": 0.05, "W": 0.0, "Nb": 0.0}, "lowest_empty_state_shares": {"O": 0.38, "Si": 0.0, "Hf": 0.02, "W": 0.41, "Nb": 0.19}, "threshold_shift_V": -0.915, "largest_force_left_eV_per_angstrom": 0.063, "dopants": {"Nb": {"effective_coordination_number": 5.07, "oxygen_bond_angstrom": 1.951, "share_of_its_oxygens_on_Si": 0.1, "share_of_its_oxygens_on_Hf": 0.6}, "W": {"effective_coordination_number": 4.42, "oxygen_bond_angstrom": 1.828, "share_of_its_oxygens_on_Si": 0.12, "share_of_its_oxygens_on_Hf": 0.56}}, "Si_O_Si_bridges": 45, "oxygens_on_one_Si": 6, "O_O_bonds": 0}, "structure_from_the_learned_potentials": {"cell_angstrom": [10.5, 10.5, 31.0], "elements": "O Si O O O O Si O O O Si O O O Si O O Si O Si O Si O O O Si O Si Si O Si Si O O O O Si O O O O O Si O O O O O Si Si Si Si O O O O O O O O Si O O Si Si Si O O Si O Si O O Hf O Hf Hf Hf Hf O Hf O Hf Hf O O Hf O Hf O Hf O Hf O O Hf O O O Hf O Hf O O O O O O O O O O Hf O O O O O O O O O O O Hf Hf Hf O Hf O O Hf O O O O Hf O Hf O Hf O O O O O O O W O Nb O O O O O O O Nb O O O O W W W W W O O O O O O O", "tags": "0101000010011010010001010111010000100011110111101101010110111110100100111122112212211212121122221111122122211221212221111222122111121211122221211111111111111111111111111111111", "positions_angstrom": [[2.121, 7.28, 5.496], [6.512, 9.195, 10.035], [10.264, 1.556, 8.231], [1.195, 7.479, 21.135], [2.691, 8.242, 7.986], [8.355, 8.876, 7.051], [4.831, 10.38, 6.38], [0.05, 10.174, 6.27], [8.03, 10.014, 12.375], [6.27, 8.581, 8.619], [0.687, 0.964, 7.008], [1.738, 7.942, 12.834], [1.32, 2.078, 10.093], [10.127, 7.461, 5.867], [1.134, 8.353, 11.412], [0.096, 8.623, 8.283], [5.405, 4.219, 6.646], [5.744, 4.947, 10.323], [1.073, 3.748, 7.836], [0.381, 2.865, 8.99], [3.674, 9.359, 5.802], [8.388, 3.666, 10.852], [3.021, 3.514, 5.973], [7.645, 8.199, 10.627], [0.8, 4.905, 5.512], [5.574, 4.696, 14.955], [6.871, 5.31, 14.16], [2.548, 1.175, 13.167], [0.868, 6.426, 6.08], [7.033, 3.991, 10.014], [1.425, 3.586, 6.261], [3.498, 0.993, 8.602], [4.831, 1.484, 5.906], [4.603, 10.494, 7.972], [7.171, 0.202, 10.014], [6.742, 6.724, 6.889], [9.913, 8.779, 6.821], [4.023, 2.496, 8.205], [3.751, 0.805, 10.199], [4.446, 4.229, 10.997], [10.036, 8.375, 11.723], [8.509, 4.783, 12.041], [6.857, 8.356, 7.133], [4.749, 4.056, 13.709], [2.384, 4.609, 12.742], [9.692, 3.617, 9.856], [6.233, 5.934, 11.545], [1.055, 6.288, 7.699], [3.818, 3.828, 12.428], [7.386, 5.796, 12.707], [1.317, 7.613, 8.589], [8.489, 8.408, 11.968], [0.813, 2.128, 5.858], [1.485, 9.811, 10.724], [2.126, 0.716, 7.75], [1.05, 1.158, 12.505], [3.42, 2.29, 12.363], [6.137, 9.443, 6.137], [8.104, 2.228, 11.584], [1.432, 7.321, 10.177], [4.444, 0.072, 11.487], [9.734, 0.5, 10.672], [5.99, 3.584, 16.081], [5.452, 5.758, 7.259], [8.222, 0.692, 11.142], [3.242, 7.932, 6.468], [4.287, 6.706, 6.653], [5.142, 9.215, 10.899], [4.372, 2.923, 6.662], [5.309, 5.519, 8.866], [0.797, 0.77, 10.962], [8.04, 7.264, 12.996], [4.311, 9.892, 21.949], [9.669, 3.032, 21.425], [2.555, 3.404, 23.483], [4.305, 4.818, 23.969], [0.629, 1.185, 15.606], [7.815, 5.571, 19.87], [4.305, 10.065, 23.982], [6.06, 5.93, 23.688], [6.032, 3.042, 21.352], [9.554, 3.4, 23.487], [0.805, 4.815, 23.969], [2.509, 3.258, 21.365], [6.298, 0.809, 15.308], [2.555, 0.678, 23.686], [4.437, 5.835, 20.185], [4.304, 8.691, 25.454], [9.767, 8.542, 21.332], [7.801, 3.443, 25.441], [1.062, 7.986, 14.755], [0.874, 2.131, 21.617], [9.556, 2.149, 25.07], [2.554, 8.652, 23.499], [4.302, 3.446, 25.439], [0.806, 10.064, 23.982], [8.308, 6.909, 18.244], [7.854, 9.538, 21.797], [0.754, 9.846, 21.87], [2.561, 8.999, 21.375], [9.397, 1.757, 19.618], [7.807, 4.816, 23.972], [0.805, 6.25, 25.499], [4.206, 2.218, 21.119], [4.306, 1.007, 25.499], [6.052, 3.406, 23.485], [6.053, 8.653, 23.499], [2.135, 2.509, 19.333], [9.741, 4.321, 19.578], [0.806, 1.006, 25.5], [0.808, 3.444, 25.439], [7.875, 9.45, 14.778], [2.556, 7.397, 25.078], [5.281, 8.978, 14.06], [7.811, 6.25, 25.502], [9.555, 0.673, 23.691], [6.057, 0.678, 23.688], [7.817, 4.453, 21.642], [5.934, 4.454, 19.761], [4.017, 6.897, 18.345], [0.611, 4.661, 21.781], [9.556, 5.928, 23.684], [9.553, 8.649, 23.497], [4.305, 6.251, 25.498], [7.732, 0.446, 20.141], [7.804, 10.063, 23.984], [6.056, 2.154, 25.069], [0.296, 3.109, 14.343], [0.736, 5.888, 20.003], [9.159, 9.436, 19.58], [9.29, 6.669, 20.763], [2.556, 2.154, 25.068], [4.019, 7.561, 21.087], [2.554, 5.93, 23.683], [0.334, 5.976, 14.317], [1.951, 0.763, 17.228], [5.847, 8.66, 21.332], [7.806, 1.004, 25.504], [9.557, 7.396, 25.078], [0.806, 8.691, 25.454], [6.057, 7.399, 25.08], [2.483, 7.306, 15.98], [7.801, 8.69, 25.455], [4.476, 4.662, 21.881], [0.887, 9.877, 14.82], [6.386, 6.863, 20.481], [3.327, 10.336, 12.647], [9.154, 1.192, 14.974], [1.321, 4.512, 14.268], [0.286, 7.633, 18.726], [9.135, 2.939, 18.187], [2.793, 10.151, 19.657], [1.706, 5.587, 17.956], [2.427, 1.562, 14.694], [4.264, 4.371, 17.958], [6.55, 2.129, 19.514], [4.67, 5.78, 15.747], [9.86, 10.427, 16.976], [5.79, 3.274, 17.978], [7.736, 1.731, 17.328], [7.802, 1.811, 21.678], [7.673, 4.242, 18.082], [2.362, 4.502, 15.676], [6.419, 10.216, 13.896], [9.358, 8.277, 17.827], [2.944, 1.124, 18.625], [8.176, 0.272, 16.211], [3.204, 5.98, 17.051], [5.714, 0.702, 12.381], [9.986, 7.879, 16.178], [2.573, 5.035, 20.247], [4.542, 1.654, 17.951], [10.44, 2.773, 16.981], [7.731, 9.358, 17.366], [6.122, 9.869, 19.859]]}, "structure_after_r2SCAN": {"cell_angstrom": [10.5, 10.5, 31.0], "elements": "O Si O O O O Si O O O Si O O O Si O O Si O Si O Si O O O Si O Si Si O Si Si O O O O Si O O O O O Si O O O O O Si Si Si Si O O O O O O O O Si O O Si Si Si O O Si O Si O O Hf O Hf Hf Hf Hf O Hf O Hf Hf O O Hf O Hf O Hf O Hf O O Hf O O O Hf O Hf O O O O O O O O O O Hf O O O O O O O O O O O Hf Hf Hf O Hf O O Hf O O O O Hf O Hf O Hf O O O O O O O W O Nb O O O O O O O Nb O O O O W W W W W O O O O O O O", "tags": "0101000010011010010001010111010000100011110111101101010110111110100100111122112212211212121122221111122122211221212221111222122111121211122221211111111111111111111111111111111", "positions_angstrom": [[2.121, 7.28, 5.496], [6.615, 9.277, 9.99], [10.264, 1.556, 8.231], [1.529, 7.977, 20.979], [2.691, 8.242, 7.986], [8.355, 8.876, 7.051], [4.831, 10.38, 6.38], [0.05, 10.174, 6.27], [8.061, 10.145, 12.326], [6.27, 8.581, 8.619], [0.687, 0.964, 7.008], [1.949, 8.076, 12.764], [1.36, 2.112, 10.065], [10.127, 7.461, 5.867], [1.225, 8.438, 11.398], [0.096, 8.623, 8.283], [5.405, 4.219, 6.646], [5.832, 5.025, 10.302], [1.073, 3.748, 7.836], [0.381, 2.865, 8.99], [3.674, 9.359, 5.802], [8.449, 3.765, 10.83], [3.021, 3.514, 5.973], [7.856, 8.37, 10.523], [0.8, 4.905, 5.512], [5.71, 4.827, 14.852], [6.963, 5.445, 14.02], [2.641, 1.304, 13.097], [0.868, 6.426, 6.08], [7.113, 4.077, 9.969], [1.425, 3.586, 6.261], [3.498, 0.993, 8.602], [4.831, 1.484, 5.906], [4.603, 10.494, 7.972], [7.223, 0.312, 9.933], [6.742, 6.724, 6.889], [9.913, 8.779, 6.821], [4.023, 2.496, 8.205], [3.808, 0.813, 10.184], [4.585, 4.311, 11.022], [10.16, 8.524, 11.853], [8.608, 4.928, 11.959], [6.857, 8.356, 7.133], [4.913, 3.997, 13.698], [2.601, 4.814, 12.771], [9.74, 3.667, 9.839], [6.353, 6.098, 11.422], [1.055, 6.288, 7.699], [3.938, 3.906, 12.432], [7.484, 5.953, 12.598], [1.317, 7.613, 8.589], [8.593, 8.572, 11.932], [0.813, 2.128, 5.858], [1.532, 9.878, 10.659], [2.126, 0.716, 7.75], [1.123, 1.211, 12.485], [3.436, 2.414, 12.217], [6.137, 9.443, 6.137], [8.144, 2.332, 11.56], [1.415, 7.358, 10.182], [4.547, 0.15, 11.478], [9.774, 0.583, 10.664], [6.265, 3.841, 16.012], [5.452, 5.758, 7.259], [8.253, 0.804, 11.088], [3.242, 7.932, 6.468], [4.287, 6.706, 6.653], [5.296, 9.296, 10.935], [4.372, 2.923, 6.662], [5.309, 5.519, 8.866], [0.842, 0.821, 10.953], [8.071, 7.435, 12.924], [4.649, 10.382, 21.843], [9.978, 3.522, 21.316], [2.899, 3.905, 23.375], [4.649, 5.319, 23.861], [0.849, 1.436, 15.543], [8.131, 6.074, 19.731], [4.649, 10.566, 23.875], [6.403, 6.431, 23.581], [6.37, 3.552, 21.267], [9.898, 3.901, 23.379], [1.149, 5.316, 23.861], [2.84, 3.73, 21.263], [6.471, 1.147, 15.257], [2.899, 1.179, 23.579], [4.764, 6.336, 20.107], [4.648, 9.192, 25.346], [10.12, 9.011, 21.241], [8.145, 3.944, 25.334], [1.302, 8.222, 14.699], [1.191, 2.628, 21.494], [9.9, 2.65, 24.963], [2.898, 9.153, 23.391], [4.646, 3.947, 25.332], [1.15, 10.564, 23.875], [8.602, 7.422, 18.166], [8.195, 10.038, 21.702], [1.093, 10.331, 21.761], [2.898, 9.489, 21.279], [9.701, 2.228, 19.503], [8.151, 5.317, 23.864], [1.149, 6.751, 25.392], [4.558, 2.72, 21.092], [4.65, 1.508, 25.391], [6.396, 3.906, 23.377], [6.397, 9.154, 23.391], [2.518, 2.945, 19.236], [10.05, 4.787, 19.445], [1.15, 1.507, 25.393], [1.152, 3.945, 25.332], [7.994, 9.741, 14.758], [2.899, 7.898, 24.97], [5.356, 9.272, 14.198], [8.155, 6.75, 25.395], [9.899, 1.174, 23.584], [6.401, 1.179, 23.581], [8.148, 4.958, 21.521], [6.238, 4.937, 19.619], [4.308, 7.218, 18.183], [0.94, 5.15, 21.671], [9.9, 6.429, 23.577], [9.897, 9.15, 23.39], [4.649, 6.752, 25.39], [8.086, 0.905, 20.068], [8.148, 10.564, 23.877], [6.4, 2.655, 24.962], [0.461, 3.338, 14.227], [1.062, 6.339, 19.909], [9.507, 9.898, 19.503], [9.636, 7.144, 20.633], [2.9, 2.655, 24.96], [4.35, 8.072, 20.952], [2.898, 6.431, 23.576], [0.522, 6.22, 14.288], [2.207, 1.152, 17.136], [6.179, 9.153, 21.234], [8.15, 1.505, 25.396], [9.901, 7.897, 24.97], [1.149, 9.192, 25.346], [6.401, 7.9, 24.972], [2.736, 7.552, 15.88], [8.145, 9.191, 25.348], [4.852, 5.176, 21.779], [1.192, 10.122, 14.78], [6.711, 7.348, 20.383], [3.425, 10.449, 12.63], [9.383, 1.416, 14.908], [1.494, 4.74, 14.263], [0.645, 8.104, 18.562], [9.425, 3.395, 18.07], [3.148, 10.597, 19.543], [1.956, 5.911, 17.907], [2.608, 1.827, 14.588], [4.517, 4.682, 17.825], [6.873, 2.598, 19.435], [4.793, 5.956, 15.544], [10.074, 10.703, 16.911], [6.105, 3.673, 17.919], [8.025, 2.143, 17.229], [8.146, 2.312, 21.589], [7.963, 4.694, 17.937], [2.502, 4.686, 15.695], [6.516, 10.463, 13.91], [9.718, 8.749, 17.718], [3.255, 1.544, 18.488], [8.318, 0.623, 16.157], [3.454, 6.228, 16.972], [5.791, 0.856, 12.344], [10.208, 8.212, 16.06], [2.916, 5.512, 20.177], [4.88, 2.013, 17.852], [10.69, 3.111, 16.848], [7.937, 9.8, 17.354], [6.466, 10.361, 19.768]]}, "run_times": ["melt and quench of 2 cells with the learned potential PET-MAD, 64 runs (175 atoms): 2,221 to 6,387 s each on 4 vCPUs (AMD EPYC, Intel Xeon).", "r²SCAN relaxation, 128 runs (175 atoms): 112 to 1,471 s each on 16 vCPUs (AMD EPYC, Intel Xeon).", "HSE06 single point, 4 runs (175 atoms): 628 to 1,194 s each on 16 vCPUs (AMD EPYC, Intel Xeon)."]}